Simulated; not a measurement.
{"material": "A free film of brookite (Pbca) TiO2 with (001) faces, 2 layers of cations thick, at its crystal's own lattice, bare", "series": ["A free film of brookite (Pbca) TiO2 with (001) faces, at its crystal's own lattice, bare. What changes is the thickness."], "method": "Plane-wave PAW DFT in VASP 6.6.1, with static nuclei and a 600 eV cutoff, on a neutral periodic film of Ti8O16 with 14 Å of vacuum and a dipole correction. It was cut from the crystal's r²SCAN+rVV10 structure (indexed on a cell of 9.167, 5.441 and 5.123 Å at 90.0°, 90.0° and 90.0°), with a face of 5.441 × 9.167 Å at 90.0°. Energies are on a 2×1 k-mesh that is shifted off Γ. Levels are on a 2×2 one with Γ, which can miss a band's edge, and so are HSE06's energies, as differences from r²SCAN+rVV10's. One-shot HSE06 is HSE06's energy and levels on r²SCAN+rVV10's orbitals, without self-consistency. There is no vibrational energy, substrate or electrode. The learned potential PET-MAD, with an electrostatic term of ours, relaxed 370 arrangements of a face on 1 cut between the layers of cations, with the inside held, and then 37 whole films. It also relaxed 6 starts made from the forms that like films take at another thickness or strain, in a smaller cell or in a like compound. With steps from PET-MAD, r²SCAN+rVV10 relaxed 4 structures, and this is the lowest. The others ended +1.50, +1.50 and +1.51 eV from it. One that only DFT keeps may have little or no barrier against leaving its phase. No larger cell was searched, and no other phase unless this film or a like one fell into it. Every atom was free, with no symmetry. The other functionals' values are single points on that structure and on its crystal's. By our own marks, a film keeps its phase if at most a twentieth of its middle layers' bonds break, as few are new, and as vectors they lie within 0.35 Å of the crystal's on average. A bond that moves by over 1.2 Å counts as broken.", "known_errors": ["r²SCAN+rVV10's bare surface energies, as means over Wulff shapes, against 17 measured on oxides, nearly all by calorimetry on powders: 28% off on average (our mark is 25%), and 7 are too large in size; the changes between them are 79% off (mark 50%), and 37 of 49 go the right way. This missed our marks. The measurements disagree too: monoclinic ZrO2 has 3.45 J/m² by its heat of solution (Radha et al., 2009), and 1.93 by that of adsorbing water (Drazin and Castro, 2015).", "r²SCAN+rVV10's shifts of the outer atoms, against 18 from diffraction on TiO2, Al2O3, MgO and ZnO: 64% off on average (our mark is 40%), and 12 are too large in size; 16 of 18 have the right sign. This missed our marks.", "The crystals' ionisation energies in HSE06, one-shot or self-consistent, against 9 from photoemission on oxides and GaN: 7% off on average (our mark is 10%), and 3 are too large in size; the changes between them are 71% off (mark 50%), and 24 of 27 go the right way. This missed our marks.", "A search with twice the effort, from another seed, found a lower form, by over 0.02 J/m², in 0 of 40 bare films that keep their phase. The largest gain was 0.00 J/m², or 0% of their mean surface energy.", "The records give the forms so found, but a film with no such start may have missed as much.", "In PBEsol, Quantum ESPRESSO's energies for each area differ from VASP's by 1.1% on average, in 82 of our bare films.", "On average over the 83 of our bare TiO2 films that had both, one-shot HSE06 differs from self-consistent HSE06 by 1.2% in the energy for each area, -0.04 eV (-0.4%) in the ionisation energy and +0.40 eV (+10.1%) in the gap.", "All these functionals put the anatase, brookite and α-PbO₂-type crystals under rutile, but calorimetry has the first two 27 and 7 meV per cation over it (Ranade et al., 2002), so comparisons of TiO2's phases are biased against rutile."], "doubts": ["Some of these results are doubtful; see the notes after them."], "thickness_at_the_crystal's_density_nm": 0.51, "r²SCAN+rVV10_phase": "Of the 24 bonds that its middle has as cut, it has broken 20, and it has made 0 new. As vectors they lie 1.66 Å from the crystal's. The coordination there is 4.2. So it has left its phase, as it was cut.", "energies": {"about": "The film's energy over that of its crystal, for the area of its two faces, so it's their mean.", "excess_energy_J_per_m2": {"r²SCAN+rVV10": 0.954, "r²SCAN": 0.716, "PBEsol": 0.625, "LDA": 0.915, "one-shot HSE06": 0.49, "HSE06": 0.502, "spread_as_percent_of_the_main_value": 49}, "the_compound's_usual_phase": "rutile (P4₂/mnm)", "the_film's_energy_over_that_phase's_crystal_meV_per_cation": {"r²SCAN+rVV10": 726.6, "r²SCAN": 528.2, "PBEsol": 444.3, "LDA": 680.6, "one-shot HSE06": 338.8, "HSE06": 349.1}, "its_own_crystal's_part_of_that_meV_per_cation": {"r²SCAN+rVV10": -15.8, "r²SCAN": -28.7, "PBEsol": -41.9, "LDA": -31.7, "one-shot HSE06": -42.7, "HSE06": -41.7}}, "r²SCAN+rVV10_stress": {"about": "The film's stress beyond its crystal's, as the mean of its two faces. It's positive where a face would shrink, and x is along the cell's first axis.", "excess_stress_N_per_m": {"xx": -1.22, "yy": -0.7, "xy": -0.01}}, "levels_eV": {"the_top's_vacuum_over_the_bottom's": {"r²SCAN+rVV10": 0.0, "r²SCAN": 0.0, "PBEsol": 0.0, "LDA": 0.0, "HSE06": 0.0}, "about_the_edges": "Against the vacuum beside each face. The film's own edges are its last filled and first empty levels, wherever in the film they lie.", "the_film's_own_edges": {"r²SCAN+rVV10": {"top": {"ionisation_energy": 8.69, "electron_affinity": 4.42}, "bottom": {"ionisation_energy": 8.69, "electron_affinity": 4.42}, "gap": 4.28}, "one-shot HSE06": {"top": {"ionisation_energy": 9.42, "electron_affinity": 3.54}, "bottom": {"ionisation_energy": 9.42, "electron_affinity": 3.54}, "gap": 5.87}, "HSE06": {"top": {"ionisation_energy": 9.48, "electron_affinity": 3.99}, "bottom": {"ionisation_energy": 9.48, "electron_affinity": 3.99}, "gap": 5.49}}}, "r²SCAN+rVV10_structure": {"about": "Coordinations are Hoppe's effective ones, with their weighted bond lengths. An anion's charge is Bader's, with its hydrogens'. A face's anions are those down to 1.2 Å under its outer layer of cations. As cut, each layer has cations at more than one height, and the spacings are between the layers' mean heights, not between single planes.", "space_group_within_0.05_A": "P-1", "its_cut_leaves_two_like_faces": true, "the_crystal": {"coordination": 5.8, "bond_A": 1.943, "bader_charge_e": 2.35, "anions": ["16 O on 3 cations at 1.96 Å, -1.18 e"]}, "layers_of_cations_from_the_top": {"coordination": [4.2, 4.2], "bond_A": [1.831, 1.831], "bader_charge_e": [2.26, 2.26]}, "spacings_between_them_A": [3.146], "their_changes_from_the_crystal's_percent": [22.8], "each_face's_anions_and_any_foreign_ones_inside": {"top": ["6 O on 2 cations at 1.81 Å, -1.09 e"], "bottom": ["6 O on 2 cations at 1.81 Å, -1.09 e"]}, "cell_A": [[5.441, 0.0, 0.0], [0.0, 9.167, 0.0], [0.0, 0.0, 19.2]], "fractional_positions": {"O": "0.5659 0.7106 0.6365; 0.0659 0.7902 0.6361; 0.7711 0.3144 0.6164; 0.2707 0.1835 0.6159; 0.2274 0.4951 0.5839; 0.7273 0.0039 0.5819; 0.9914 0.7243 0.5121; 0.4914 0.7724 0.5120; 0.5090 0.2273 0.4880; 0.0091 0.2755 0.4879; 0.2730 0.9958 0.4182; 0.7730 0.5046 0.4161; 0.7296 0.8162 0.3841; 0.2292 0.6853 0.3836; 0.9346 0.2096 0.3639; 0.4346 0.2890 0.3635", "Ti": "0.2843 0.6899 0.5853; 0.7843 0.8091 0.5848; 0.0736 0.3230 0.5790; 0.5735 0.1762 0.5786; 0.4268 0.8235 0.4214; 0.9268 0.6767 0.4210; 0.2162 0.1905 0.4152; 0.7162 0.3098 0.4147"}}, "notes_on_the_results": {"doubts": ["This film has left the phase that it was cut from, so its values are those of what it became, and its energy for each area isn't that phase's surface energy. "]}, "run_times": ["a crystal's r²SCAN+rVV10 relaxation in VASP, with steps from PET-MAD, 2 runs (12 to 24 atoms): 394 to 976 s each on 16 vCPUs (AMD EPYC, Intel Xeon).", "a search of the faces with the learned potential PET-MAD, 2 runs (24 atoms): 88 to 286 s each on 16 vCPUs (AMD EPYC, Intel Xeon).", "a film's r²SCAN+rVV10 relaxation in VASP, with steps from PET-MAD, 4 runs (24 atoms): 388 to 1,160 s each on 16 vCPUs (AMD EPYC).", "relaxations with the learned potential PET-MAD (24 atoms): 53 s on 8 vCPUs (AMD EPYC).", "a film's single points in VASP, in r²SCAN+rVV10, r²SCAN, PBEsol and the LDA, with Bader's charges by critic2 (24 atoms): 289 s on 16 vCPUs (AMD EPYC).", "a film's one-shot HSE06 single point in VASP, after one in r²SCAN+rVV10 (24 atoms): 299 s on 16 vCPUs (AMD EPYC).", "a film's HSE06 single point in VASP, after one in r²SCAN+rVV10 (24 atoms): 1,605 s on 16 vCPUs (Intel Xeon).", "a crystal's single points in VASP, in r²SCAN+rVV10, r²SCAN, PBEsol and the LDA, with Bader's charges by critic2, 2 runs (6 to 24 atoms): 170 to 580 s each on 8 vCPUs (AMD EPYC).", "a crystal's one-shot HSE06 single point in VASP, after one in r²SCAN+rVV10, 2 runs (24 atoms): 318 to 511 s each on 16 vCPUs (AMD EPYC).", "a crystal's HSE06 single point in VASP, after one in r²SCAN+rVV10, 3 runs (6 to 24 atoms): 2,179 to 6,388 s each on 32 vCPUs (AMD EPYC, Intel Xeon).", "a crystal's single points in VASP, in r²SCAN+rVV10, r²SCAN, PBEsol and the LDA, with Bader's charges by critic2 (24 atoms): 640 s on 16 vCPUs (AMD EPYC).", "a crystal's r²SCAN+rVV10 relaxation in VASP, with steps from PET-MAD, 2 runs (6 atoms): 218 to 370 s each on 8 vCPUs (AMD EPYC, Intel Xeon).", "a crystal's one-shot HSE06 single point in VASP, after one in r²SCAN+rVV10 (6 atoms): 351 s on 8 vCPUs (AMD EPYC)."]}